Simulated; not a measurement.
{"formula": "Sb2Te3", "space_group": "R-3m", "property": "a dopant's or impurity's charge states, levels and formation energy", "of": {"defect": "F on Te's site", "site": ["Te", "3a", 0, 0, 0]}, "series": ["Guests on Te's site in Sb2Te3 (R-3m)", "F on Te's site in different crystals"], "results": {"r²SCAN+rVV10": {"method": {"name": "r²SCAN+rVV10 supercell at one k-point, searched from several starting structures in PBEsol, corrected for its size, and set against HSE06's band edges, with the energies of the states that are stable or nearly so from a larger supercell of 95 atoms at four k-points", "program": "VASP 6.6.1 for the supercells and the alignment of the band edges, and our DFT code for the host's permittivities, gap in HSE06 and competing phases, with our own scripts for the search, the relaxations and the size correction", "known_error": "As it's run here, 16 levels of single donors were 0.12 eV from measured ones on average, or 39% of their mean depth. It gave no value for 4 more, which may be the harder ones. For impurities of all sorts it missed our pass mark in Ge, since it lacked over a fifth of the levels and it often mistook the change from one guest to another: 29 levels were 24% of the gap off on average, and mostly too high. The tests of the method as it's run here weren't blind: the calculation, and our rules for which values count, were refined after results on those cases had been seen, though nothing was fitted to them. With earlier builds and no larger supercell, a blind test missed our pass mark on 20 donors, whose depths were 0.15 eV from measured ones on average (75% of the mean depth). Formation energies were checked only for 8 interstitial 3d metals in Si, and were 0.43 eV (16%) from measured ones on average, and mostly too low.", "formation_energies": "They are VASP's, all raised by 0.05 eV, which is our DFT code's difference from it on single points at a charge of +1, each with its own elements. That is because VASP's PAW files here are lighter."}, "values": {"host_band_gap_in_HSE06_eV": 0.43, "stable_charges": [1, -1], "transition_levels": [{"charges": "+1/-1", "above_valence_band_eV": 0.24, "below_conduction_band_eV": 0.19}], "formation_energy_with_fermi_level_at_valence_band_top_eV": {"+1": 1.03, "-1": 1.51}, "formation_energy_with_fermi_level_in_mid_gap_eV": 1.24, "growth_for_these_energies": {"favours_the_defect": "most", "chemical_potentials_from_elements_at_0_K_eV": {"F": -3.35, "Te": -0.22}, "in_equilibrium_with": ["elemental Sb", "solid SbF₃ from the Materials Project"]}}, "bader_charges": {"method": "Bader's partition of r²SCAN+rVV10's density in our DFT code, on VASP's structures and spins, in units of e. They are usually much smaller than formal charges.", "by_the_cell's_charge": {"+1": {"guest": -0.8, "atom_that_it_replaces": -0.5, "nearest_neighbours": [{"element": "Sb", "count": 3, "mean_charge": 0.77, "in_the_perfect_crystal": 0.59}]}, "−1": {"guest": -0.81, "atom_that_it_replaces": -0.5, "nearest_neighbours": [{"element": "Sb", "count": 3, "mean_charge": 0.74, "in_the_perfect_crystal": 0.59}]}}}, "second_code": {"method": "Our DFT code repeated the stable states in r²SCAN+rVV10 as single points on VASP's structures and spins, with its own PAW files and its own energies of the elements. It then searched each for a lower electronic state, with the spin free and the atoms held. The structures, the band edges, any change in a larger supercell and any hydrogen-like estimate are taken from the first calculation, so those aren't checked.", "levels_above_valence_band": {"(+1/−1)": {"VASP_eV": 0.24, "dft_eV": 0.25, "difference_as_percent_of_the_gap": 2.3}}, "formation_energy_from_the_elements_in_mid_gap": {"VASP_eV": -1.94, "dft_eV": -1.89, "difference_as_percent": 2.5}, "search_by_charge": {"+1": "It found no state more than 0.05 eV lower.", "−1": "It found no state more than 0.05 eV lower."}}}, "HSE06": {"method": {"name": "HSE06 supercell at one k-point, with the atoms relaxed from where r²SCAN+rVV10 left them after a search in PBEsol, and corrected for its size, with r²SCAN+rVV10's changes of energy in a larger supercell of 95 atoms at four k-points", "program": "Our DFT code, after the semilocal runs in VASP 6.6.1, with our own scripts for the search, the relaxations and the size correction", "known_error": "As it's run here, 19 levels of single donors were 0.10 eV from measured ones on average, or 32% of their mean depth. It gave no value for 1 more, which may be the harder ones. For impurities of all sorts it missed our pass mark in Ge, since it lacked over a fifth of the levels and it often mistook the change from one guest to another: 30 levels were 24% of the gap off on average, and mostly too high. The tests of the method as it's run here weren't blind: the calculation, and our rules for which values count, were refined after results on those cases had been seen, though nothing was fitted to them. With an earlier build of VASP, no larger supercell and the atoms held, a blind test missed our pass mark on 20 donors, whose depths were 0.13 eV from measured ones on average (59% of the mean depth)."}, "values": {"host_band_gap_eV": 0.47, "stable_charges": [1, -1], "transition_levels": [{"charges": "+1/-1", "above_valence_band_eV": 0.28, "below_conduction_band_eV": 0.19}]}}, "DD-RSH-CAM": {"method": {"name": "DD-RSH-CAM supercell at one k-point, with the atoms relaxed from where r²SCAN+rVV10 left them after a search in PBEsol, and corrected for its size, with r²SCAN+rVV10's changes of energy in a larger supercell of 95 atoms at four k-points", "program": "Our DFT code, after the semilocal runs in VASP 6.6.1, with our own scripts for the search, the relaxations and the size correction", "known_error": "As it's run here, 20 levels of single donors were 0.15 eV from measured ones on average, or 50% of their mean depth, and mostly too deep. For impurities of all sorts it missed our pass mark in Ge, since it lacked over a fifth of the levels and it often mistook the change from one guest to another: 30 levels were 23% of the gap off on average, and mostly too high. The tests of the method as it's run here weren't blind: the calculation, and our rules for which values count, were refined after results on those cases had been seen, though nothing was fitted to them. With an earlier build of VASP, no larger supercell and the atoms held, a blind test missed our pass mark on 17 donors, whose depths were 0.19 eV from measured ones on average (79% of the mean depth)."}, "values": {"host_band_gap_eV": 0.28, "stable_charges": [1, -1], "transition_levels": [{"charges": "+1/-1", "above_valence_band_eV": 0.18, "below_conduction_band_eV": 0.1}]}}}, "agreement": "The functionals r²SCAN+rVV10, HSE06 and DD-RSH-CAM agree that this defect can turn positive (a donor level) or negative (an acceptor level), and that it is stable at a charge of +1 and −1. A level counts here however deep it is, and needn't dope the crystal. The one level that can be compared is (+1/−1): r²SCAN+rVV10, HSE06 and DD-RSH-CAM put it 56%, 60% and 64% of the way up their gaps, and differ by 8% of the gap. These results aren't independent: the hybrids start from r²SCAN+rVV10's structures and spins, or from each other's, and try no other charge, and r²SCAN+rVV10 takes HSE06's band edges.", "formation_energy_from_the_elements_in_mid_gap": {"about": "The guest comes from its element at 0 K, and any atom that it replaces returns to its own, so no compound limits their chemical potentials. The Fermi level is in the middle of HSE06's gap, and each method has its own lowest charge there. The elements have r²SCAN's structures and magnetic orders in each method, but for weak moments and moves worth under 0.05 eV, and any change that r²SCAN found in a larger supercell is added in each. Unless it's noted otherwise, the r²SCAN and rev-vdW-DF2 values are VASP's, shifted by our DFT code's difference from it on single points in r²SCAN. The HSE06 value comes from the same code and supercells as its levels, with no dispersion forces. The rev-vdW-DF2 value comes from single points in VASP on r²SCAN's structures and spins, at each charge within 0.5 eV of the lowest in r²SCAN. HSE06's and rev-vdW-DF2's formation energies haven't been checked against measurements.", "r²SCAN+rVV10": {"program": "VASP, shifted towards our DFT code", "charge": 1, "energy_eV": -1.89}, "HSE06": {"program": "our DFT code", "charge": 1, "energy_eV": -1.89, "by_charge_with_fermi_level_at_valence_band_top_eV": {"+1": -2.12, "−1": -1.57}}, "rev-vdW-DF2": {"program": "VASP, shifted towards our DFT code", "charge": 1, "energy_eV": -1.82}, "agreement": {"on_the_sign": "they agree", "spread_eV": 0.07, "spread_as_percent_of_the_mean_size": 4}}, "explaining_quantities": {"about": "These are for the first supercell, and the charges that came out stable, except those whose energy is only an estimate. Each functional relaxes from the last one's structure, and stops once it's predicted to gain under 8 meV more (16 in r²SCAN, after its first step), so distances may be a few hundredths of an Å off its own minimum, or still the last one's. One k-point can split bonds that should be equal, by as much as 6% for a soft centre in a narrow gap, and so a splitting of that size doesn't show a real distortion. A guest's move off its site may be false too. Orbitals are Kohn–Sham ones at the supercell's one k-point, which misses the band edges, and count from that functional's own valence-band top with no correction for the cell's charge, so they aren't transition levels. The nearest atoms needn't all be bonded.", "host_band_edges_on_r²SCAN+rVV10's_structure_with_the_mean_potentials_aligned": {"r²SCAN+rVV10": {"valence_band_top_eV": 0.0, "conduction_band_bottom_eV": 0.26}, "HSE06": {"valence_band_top_eV": -0.16, "conduction_band_bottom_eV": 0.27}}, "host_static_permittivity_in_r²SCAN_principal_values": [32.1, 232.4, 232.4], "r²SCAN+rVV10": {"moments_and_shares": "within VASP's atomic spheres", "nearest_atoms_of_the_replaced_atom_Å": {"Sb": [3.16, 3.16, 3.16, 3.16, 3.17, 3.17]}, "by_charge": {"+1": {"nearest_atoms_Å": {"Sb": [2.25, 2.67, 2.67], "Te": [3.53, 3.57, 3.73]}, "guest_off_its_site_Å": 1.19, "largest_move_of_a_host_atom_Å": 0.22, "the_cell's_moment_μB": 0, "highest_filled_orbital": {"eV": -0.31, "percent_on_the_guest": 0}, "lowest_empty_orbital": {"eV": 0.33, "percent_on_the_guest": 1}}, "-1": {"nearest_atoms_Å": {"Sb": [2.27, 2.55, 2.74], "Te": [3.47, 3.58, 3.66]}, "guest_off_its_site_Å": 1.29, "largest_move_of_a_host_atom_Å": 0.7, "the_cell's_moment_μB": 0, "highest_filled_orbital": {"eV": -0.35, "percent_on_the_guest": 0}, "lowest_empty_orbital": {"eV": 0.37, "percent_on_the_guest": 0}}}}, "HSE06": {"moments_and_shares": "Hirshfeld's and Voronoi's, in our DFT code", "nearest_atoms_of_the_replaced_atom_Å": {"Sb": [3.15, 3.15, 3.16, 3.16, 3.16, 3.16]}, "by_charge": {"+1": {"nearest_atoms_Å": {"Sb": [2.23, 2.69, 2.69], "Te": [3.5, 3.54, 3.73]}, "guest_off_its_site_Å": 1.18, "largest_move_of_a_host_atom_Å": 0.22, "the_cell's_moment_μB": 0, "highest_filled_orbital": {"eV": -0.31, "percent_on_the_guest": 0}, "lowest_empty_orbital": {"eV": 0.62, "percent_on_the_guest": 1}}, "-1": {"nearest_atoms_Å": {"Sb": [2.23, 2.61, 2.8, 3.66], "Te": [3.44, 3.57]}, "guest_off_its_site_Å": 1.25, "largest_move_of_a_host_atom_Å": 0.85, "the_cell's_moment_μB": 0, "highest_filled_orbital": {"eV": -0.36, "percent_on_the_guest": 0}, "lowest_empty_orbital": {"eV": 0.67, "percent_on_the_guest": 1}}}}, "DD-RSH-CAM": {"moments_and_shares": "Hirshfeld's and Voronoi's, in our DFT code", "nearest_atoms_of_the_replaced_atom_Å": {"Sb": [3.16, 3.16, 3.17, 3.17, 3.17, 3.17]}, "by_charge": {"+1": {"nearest_atoms_Å": {"Sb": [2.23, 2.67, 2.67], "Te": [3.51, 3.55, 3.73]}, "guest_off_its_site_Å": 1.21, "largest_move_of_a_host_atom_Å": 0.22, "the_cell's_moment_μB": 0, "highest_filled_orbital": {"eV": -0.32, "percent_on_the_guest": 0}, "lowest_empty_orbital": {"eV": 0.42, "percent_on_the_guest": 2}}, "-1": {"nearest_atoms_Å": {"Sb": [2.26, 2.56, 2.74], "Te": [3.45, 3.57, 3.65]}, "guest_off_its_site_Å": 1.31, "largest_move_of_a_host_atom_Å": 0.71, "the_cell's_moment_μB": 0, "highest_filled_orbital": {"eV": -0.36, "percent_on_the_guest": 0}, "lowest_empty_orbital": {"eV": 0.46, "percent_on_the_guest": 1}}}}}, "structure": {"host": {"relaxed_in": "r²SCAN+rVV10", "relaxed_by": "our DFT code", "cell": {"a": 4.286, "c": 30.922}, "sites": [["Sb", "6c", 0, 0, 0.3973], ["Te", "3a", 0, 0, 0], ["Te", "6c", 0, 0, 0.2145]], "starting_structure": "a measured one from the Crystallography Open Database"}, "defect_in_r²SCAN+rVV10": {"supercell_vectors_Å": [[10.716, -3.712, 0.0], [-4.286, 2.475, -10.307], [0.0, 14.849, 0.0]], "the_16_nearest_atoms_from_the_guest_by_charge_Å": {"+1": [["Sb", 1.79, 1.06, -0.85], ["Sb", -2.25, 1.13, -0.89], ["Sb", -0.15, -2.48, -0.99], ["Te", -0.16, 2.43, -2.55], ["Te", 2.03, -1.33, -2.62], ["Te", -2.32, -1.35, -2.6], ["Sb", 1.94, -1.25, 3.24], ["Sb", -0.22, 2.46, 3.35], ["Sb", -2.31, -1.31, 3.29], ["Te", 1.91, 3.6, 1.18], ["Te", 4.08, -0.07, 1.21], ["Te", 1.95, -3.74, 1.2], ["Te", -2.31, 3.62, 1.18], ["Te", -2.29, -3.72, 1.2], ["Te", -4.45, -0.07, 1.15], ["Sb", 4.16, -2.57, -0.74]], "-1": [["Sb", 0.05, -2.09, -0.89], ["Sb", -2.01, 1.36, -0.8], ["Sb", 2.19, 1.42, -0.84], ["Te", -2.12, -1.05, -2.54], ["Te", 2.28, -1.05, -2.56], ["Te", 0.09, 2.69, -2.48], ["Sb", 0.18, 2.03, 3.14], ["Sb", 1.88, -0.67, 3.26], ["Sb", -2.08, -1.0, 3.36], ["Te", -2.07, -3.41, 1.26], ["Te", 2.15, -3.38, 1.27], ["Te", -4.23, 0.25, 1.25], ["Te", 4.31, 0.22, 1.32], ["Te", -2.04, 3.87, 1.27], ["Te", 2.16, 3.88, 1.26], ["Sb", -4.31, -2.28, -0.68]]}}}, "notes": {"on all the methods": ["Charges from +1 to −1 were calculated, in a supercell of 50 atoms whose images lie 11.3 Å apart. There, at one mean-value k-point, away from Γ, VASP relaxed 42 defect structures with PBEsol, and then, with r²SCAN+rVV10, the best at each charge that the defect held. A relaxation stops, often at its first step in the second functional, once it is predicted to gain under 4 meV more in the first or 8 meV in the second (16 after its first step), and that gain is counted. One that runs out of steps may have up to 50 meV left. The size correction (after Kumagai and Oba) uses a static permittivity of 32 to over 200 by axis. Across a direct gap of only 0.29 eV that permittivity may be too large, and so the correction too small. It may also be unconverged. Of the structures in PBEsol, 16 began from random distortions on the reported site, at charges of +1 and −1, and one of these came to no usable end. Where PBEsol left other forms near the best there, the lowest few were relaxed in r²SCAN+rVV10 too. Last, two in PBEsol began from the best structure of a nearby charge. That stage found no clearly lower state that is counted. Since the first supercell's size can decide between close structures, two more of them, at charges of +1 and −1, were relaxed in r²SCAN+rVV10 in a larger one too. No clearly lower state came of that. Each of two sites of Te had its own search through the charges. The numbers here are for the site Te1, on which the defect costs least in r²SCAN+rVV10, to within 0.05 eV, at a charge of −1.", "The levels on the other site are only for information, and are from r²SCAN+rVV10's energies in the first supercell, counted from HSE06's valence-band top. On Te2 it costs 0.05 eV less in mid-gap, and has (+1/−1) at 0.27 eV.", "Only the nearest neighbours are listed, so longer bonds may be left out.", "An element's sites are numbered in the order in which the structure lists them.", "Every value leaves out spin–orbit coupling, which in r²SCAN+rVV10 narrows the host's gap by 0.16 eV (59%).", "The host was relaxed with its symmetry kept. On a coarser k-mesh that both codes took, VASP's gap with the supercell's PAW files differs from our DFT code's in HSE06 by −0.080 eV (−18.4%), and in DD-RSH-CAM by −0.078 eV (−27.9%). The conduction-band bottom is set by our DFT code's gap, so depths below it from VASP's cells would change by as much against VASP's own.", "DD-RSH-CAM's share of exact exchange comes from the electronic permittivity in r²SCAN, and wasn't made self-consistent. Fitted to the screening in the random-phase approximation on r²SCAN's bands, its inverse range is 1.18 Å⁻¹.", "Spin–orbit coupling closes the host's gap in r²SCAN, or nearly does, and may invert its bands, so that gap's change may understate how far the edges move.", "The search can still miss a lower structure. In 91 settled defects of a random sample, twelve further random starting structures at each charge that they held lowered the least energy at some Fermi level by over 0.1 eV in 11, in r²SCAN's first supercell. The median of those falls was 0.4 eV (17% of the gap), and the largest 1.9 eV. Counting unstable charges too, 27 of 424 states fell by over 0.1 eV. This record's values include no such further random structures.", "To scale any error here, 0.1 eV is 23% of this crystal's gap in HSE06. The tests and other runs of ours that the methods' notes cite mostly used earlier builds of the programs."], "on r²SCAN+rVV10": ["Aligned by the mean electrostatic potential, HSE06's valence-band top lies 0.16 eV below r²SCAN+rVV10's, and its conduction-band bottom 0.02 eV above r²SCAN+rVV10's, whose gap is 0.26 eV with the supercell's settings. Unless it is said below, a deep level stays put while those edges move, so its depth changes by that edge's shift.", "With r²SCAN+rVV10, VASP also relaxed the states that are stable or nearly so in a larger supercell, of 95 atoms whose images lie 14.9 Å apart, and corrected them likewise. That changed their energies by −0.05 eV at +1 and +0.04 eV at −1. In that cell they and the perfect crystal were last relaxed with four k-points in place of one, which by itself changed their energies by up to 0.09 eV. The results include those changes, while the structures are the first cell's. Any other charge takes the change of the nearest one that was repeated. Counting from the valence-band top, the first cell alone gave (+1/−1) at 0.20 eV.", "The level (+1/−1) takes more than one electron at once (negative U), and there the charge 0 lies 0.19 eV higher by a hydrogen-like estimate.", "At a charge of +1, it has 3 Sb at 2.25 to 2.67 Å, where Te had 6 Sb at 3.17 Å (of which 3 Sb are now 3.98 to 4.23 Å away), and lies 1.2 Å off the site. At a charge of −1, it has 3 Sb at 2.27 to 2.74 Å, where Te had 6 Sb at 3.17 Å (of which 3 Sb are now 3.74 to 4.08 Å away), and lies 1.3 Å off the site.", "F₂ is taken as no richer than at 1000 K and 1 bar, and all else is at 0 K.", "The chemical potentials rest on energies at 0 K in r²SCAN+rVV10, by our DFT code, of the elements, the host and any competing phases, each relaxed within its symmetry and searched for lower magnetic states in small cells. Those phases were picked from lists of known and predicted crystals by earlier calculations and learned potentials' estimates, so one may have been missed. Unmeasured cells that seem to be only the host with a little of the guest weren't counted."], "on HSE06": ["Our DFT code then relaxed the perfect cell and two of the defect's structures in HSE06, on the same lattice but without dispersion forces. The perfect cell's atoms moved by up to 0.03 Å, which gained 0.04 eV, and the defect's structures were given the same moves beforehand. The valence-band top and the gap of 0.47 eV are HSE06's by our DFT code for the crystal's own cell, whose atoms were relaxed likewise, but on a k-mesh and with its symmetry kept. That widened the gap by 0.04 eV.", "At each structure's end our DFT code searched for a lower electronic state, with the net spin free. The atoms were held in that search, so it can miss a state that is lower only once they have moved. For the states that count it found none more than 0.03 eV lower.", "With r²SCAN+rVV10, VASP also relaxed the states that are stable or nearly so in a larger supercell, of 95 atoms whose images lie 14.9 Å apart, and corrected them likewise. That changed their energies by −0.05 eV at +1 and +0.04 eV at −1. In that cell they and the perfect crystal were last relaxed with four k-points in place of one, which by itself changed their energies by up to 0.09 eV. HSE06 wasn't run in that cell, and its energies at those charges are given the same changes. Any other charge takes the change of the nearest one that was repeated.", "As the Fermi level rises through the gap, the defect's charge goes from +1 to −1. (+1/−1) lies 0.28 eV above the valence-band top and 0.19 eV below the conduction-band bottom. It takes more than one electron at once (negative U), and there the charge 0 lies 0.19 eV higher by a hydrogen-like estimate.", "Counting from the valence-band top, the study from r²SCAN+rVV10's energies, in HSE06's gap of 0.43 eV on r²SCAN's structure, has (+1/−1) at 0.24 eV.", "At a charge of +1, it has 3 Sb at 2.23 to 2.69 Å, where Te had 6 Sb at 3.16 Å (of which 3 Sb are now 3.98 to 4.23 Å away), and lies 1.2 Å off the site. At a charge of −1, it has 3 Sb at 2.23 to 2.80 Å, where Te had 6 Sb at 3.16 Å (of which 3 Sb are now 3.66 to 4.12 Å away), and lies 1.2 Å off the site, and one Sb atom has moved 0.8 Å towards the defect's site.", "The defect's own relaxation in HSE06 gained 0.04 eV at +1 and 0.08 eV at −1."], "on DD-RSH-CAM": ["Our DFT code then relaxed the perfect cell and two of the defect's structures in DD-RSH-CAM, on the same lattice but without dispersion forces. The perfect cell's atoms moved by up to 0.01 Å, which gained 0.00 eV, and the defect's structures were given the same moves beforehand. The valence-band top and the gap of 0.28 eV are DD-RSH-CAM's by our DFT code for the crystal's own cell, whose atoms were relaxed likewise, but on a k-mesh and with its symmetry kept. That hardly changed the gap. DD-RSH-CAM's share of exact exchange falls from 100% at short range to 3% at long range, which is the inverse of the crystal's electronic permittivity, and is half way between at 0.4 Å.", "At each structure's end our DFT code searched for a lower electronic state, with the net spin free. The atoms were held in that search, so it can miss a state that is lower only once they have moved. For the states that count it found none more than 0.03 eV lower.", "With r²SCAN+rVV10, VASP also relaxed the states that are stable or nearly so in a larger supercell, of 95 atoms whose images lie 14.9 Å apart, and corrected them likewise. That changed their energies by −0.05 eV at +1 and +0.04 eV at −1. In that cell they and the perfect crystal were last relaxed with four k-points in place of one, which by itself changed their energies by up to 0.09 eV. DD-RSH-CAM wasn't run in that cell, and its energies at those charges are given the same changes. Any other charge takes the change of the nearest one that was repeated.", "As the Fermi level rises through the gap, the defect's charge goes from +1 to −1. (+1/−1) lies 0.18 eV above the valence-band top and 0.10 eV below the conduction-band bottom. It takes more than one electron at once (negative U), and there the charge 0 lies 0.10 eV higher by a hydrogen-like estimate.", "Counting from the valence-band top, the study from r²SCAN+rVV10's energies, in HSE06's gap of 0.4 eV, has (+1/−1) at 0.24 eV. That puts (+1/−1) 0.19 eV below HSE06's conduction-band bottom.", "At a charge of +1, it has 3 Sb at 2.23 to 2.67 Å, where Te had 6 Sb at 3.17 Å (of which 3 Sb are now 4.02 to 4.26 Å away), and lies 1.2 Å off the site. At a charge of −1, it has 3 Sb at 2.26 to 2.74 Å, where Te had 6 Sb at 3.17 Å (of which 3 Sb are now 3.76 to 4.11 Å away), and lies 1.3 Å off the site, and one Sb atom has moved 0.7 Å towards the defect's site.", "The defect's own relaxation in DD-RSH-CAM gained 0.02 eV at +1 and 0.02 eV at −1.", "The level (+1/−1) lies so near the conduction-band bottom that the charge −1 may not be stable."]}, "run_times": ["HSE06 single point, with a search for lower states, in our DFT code (50 atoms): 1,602 s on 8 vCPUs (Intel Xeon).", "HSE06 relaxation, with a search for lower states, in our DFT code, 3 runs (50 atoms): 738 to 1,151 s each on 8 vCPUs (Intel Xeon).", "HSE06 band edges of the host in our DFT code, 2 runs (5 atoms): 18 to 57 s each on 16 vCPUs (AMD EPYC, Intel Xeon).", "HSE06 relaxation of the host's own cell in our DFT code (5 atoms): 22 s on 8 vCPUs (Intel Xeon).", "DD-RSH-CAM single point, with a search for lower states, in our DFT code (50 atoms): 1,150 s on 8 vCPUs (Intel Xeon).", "DD-RSH-CAM relaxation, with a search for lower states, in our DFT code, 3 runs (50 atoms): 823 to 1,432 s each on 8 vCPUs (AMD EPYC, Intel Xeon).", "DD-RSH-CAM band edges of the host in our DFT code, 2 runs (5 atoms): 19 to 20 s each on 16 vCPUs (AMD EPYC, Intel Xeon).", "DD-RSH-CAM relaxation of the host's own cell in our DFT code (5 atoms): 43 s on 8 vCPUs (Intel Xeon).", "HSE06 single point of a reference in our DFT code, 2 runs (2 to 3 atoms): 5 to 43 s each on 8 vCPUs (AMD EPYC).", "r²SCAN+rVV10 single point, with a search for lower states, in our DFT code, 3 runs (50 atoms): 141 to 275 s each on 8 vCPUs (Intel Xeon).", "r²SCAN+rVV10 single point of a reference in our DFT code, 2 runs (2 to 3 atoms): 4 to 8 s each on 8 vCPUs (AMD EPYC)."]}